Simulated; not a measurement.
{"property": "core-level binding energies and their shifts (XPS)", "surface": "bare Pt(111)", "species": "XeF2 (xenon difluoride), after a reaction on the surface. It is split into Xe (bonded to the surface's Pt) and 2 × F (bonded to the surface's Pt). Within the adsorbate 2 Xe–F bonds opened.", "structure_from": "r²SCAN+rVV10 in our DFT code relaxed it, after a search with a learned potential. That search was for the whole adsorbate and met this product on the way, so other products may lie lower, and the barrier to it wasn't calculated. In that functional it lies at -3.14 eV from the clean slab and the free adsorbate.", "series": ["Core levels of the products of the adsorption of fluorinating gases on bare Pt(111), changing the gas", "Core levels of the products of the adsorption of XeF2 on the close-packed faces of bare metals, changing the metal"], "slab": "The slab was cut from the bulk crystal, with 4 atomic layers. The lowest 2 are held at the bulk's places. Here its cell has 64 Pt, Xe and 2 F in all, on 1.07 nm², which makes 0.94 of the added species per nm².", "definition": "A binding energy is the energy that takes one electron out of that atom's core shell, with the other electrons relaxed and the nuclei held, as in the main line of an X-ray photoelectron spectrum (XPS). It counts from the Fermi level. For a shift from a gas, the clean face's work function is added. A shift is this line less the other, so that a positive one is a higher binding energy. Its initial-state part is the change in the depth of the shell's Kohn–Sham level without a hole, and its final-state part is the rest, which is negative where the hole is better screened. Satellites, multiplets and vibrations are left out.", "method": "Plane-wave PAW DFT in VASP 6.6.1, in r²SCAN, RPBE and PBEsol, all on that one structure, with a cutoff of 450 eV, real-space projectors, Gaussian smearing of 0.15 eV, a Γ-centred 3×3 mesh, and the Coulomb kernel cut off across the vacuum. The PAW files are Pt, Xe_GW and F. Each energy is the difference of two self-consistent total energies, with and without the hole (ΔSCF). The hole is spherical and has no spin, and the rest of the core is frozen. The runs have no spin. The electron goes to the Fermi level. Our own classical correction, for a charge and its mirror image with the calculated dipole, takes out the repulsion of the hole's periodic images. Charges are Bader's, from critic2, and count the hole's own. They're only a rough guide to a shift, since a hole makes its atom's basin swell, and the border between two atoms of one element moves easily. So a species' gain of Bader electrons overstates what the hole draws from the slab, most of all where its atom is bonded to the surface. A bond here is a distance within about 0.4 Å of the sum of two covalent radii.", "scale": "The calculation gives only differences, so each functional is made to match one measured line of each element, which no shift depends on: Xe 3d5/2 at 676.7 eV in Xe gas (as given by Schippers et al., 2014); F 1s at 694.31 eV in HF gas (as given by Beach, 1985); Pt 4f7/2 at 71.07 eV from the Fermi level in platinum (as given by NIST Technical Note 1289).", "known_errors": "Our lab check was on faces of metals, clean and with atoms or small molecules. r²SCAN missed 19 measured shifts of the substrate's own top atoms by 0.07 eV on average, or 20% of their mean size (RPBE by 0.06 eV and PBEsol by 0.06 eV), and by 0.1 at most, and had the right sign in 15 of the 15 of 0.2 eV or more. It missed 34 binding energies by 0.20 eV on average, or 0.05% (RPBE by 0.26 eV and PBEsol by 0.27 eV), and by 0.7 at most. In a change of those from one species or surface to another it missed by 0.29 eV, or 23% of the changes' mean size. That met our own marks. It had no case like this one, with such a species on this sort of substrate, so these values' errors may be larger. On the molecules by which we chose the PAW files, r²SCAN's shifts differed on average from those of all-electron PySCF, whose whole core relaxes, by 0.04 eV for Xe (1%; 2 molecules; 0.05 eV in the final-state part alone), 0.03 eV for F (3%; 8 molecules; 0.01 eV in the final-state part alone) and 0.03 eV for Pt (2%; 3 molecules; 0.05 eV in the final-state part alone). In tests on Al, Cu or Ru, a line moved by 0.02 eV on average and 0.07 at most with the holes twice as far apart, at the same coverage (6 holes, in PBEsol); by 0.01 eV on average and 0.02 at most with a finer k-mesh (6 holes, in PBEsol); by 0.04 eV on average and 0.14 at most with a cutoff of 600 eV and exact projectors (6 holes, in r²SCAN). At the top of a tall species the holes' distance moved one by 0.11 eV. No thicker slab of a metal was tested. No shift of a surface species from a free molecule was checked against measurements, and such a one also has the error of the face's vacuum level. The lines are for this coverage, and include the field of the species in the other cells. In three PBEsol tests outside metals, a quarter of the coverage moved a line by 0.14 to 0.37 eV, or 14 to 27% of the species' change to the vacuum level. A line also depends on its structure: bonds 0.02 Å shorter moved one molecule's Hf 4f by 0.22 eV.", "substrate": {"about": "Its own lines are of a hole in a supercell of 64 atoms of the bulk crystal, at the slab's calculated lattice. The scales' crystals have lattices of their own, so even a pure metal's line can differ a little from the one that sets its scale.", "binding_energy_eV": {"Pt 4f7/2": {"r²SCAN": 71.06, "RPBE": 71.06, "PBEsol": 71.06}}, "clean_face's_work_function_eV": {"r²SCAN": 5.79, "RPBE": 5.53, "PBEsol": 5.84}, "work_function_with_the_species_in_r²SCAN_eV": 6.07}, "lines": [{"line": "Xe 3d5/2", "atom": "Xe1", "which_is": "Xe, bonded to Pt of the surface", "atoms_like_it_with_itself": 1, "bond_lengths_ang": {"surface Pt": [2.99]}, "height_over_the_clean_face's_outermost_heavy_atom_ang": 3.0, "binding_energy_eV": {"r²SCAN": 668.7, "RPBE": 668.82, "PBEsol": 668.69}, "shifts": [{"from": "free XeF2's Xe bonded to 2 F", "eV": {"r²SCAN": -5.13, "RPBE": -5.12, "PBEsol": -4.96}, "initial-state_part_in_r²SCAN_eV": -2.53, "final-state_part_in_r²SCAN_eV": -2.6}], "in_r²SCAN": {"bader_charge_without_and_with_the_hole_e": [0.15, 0.86], "species'_gain_of_bader_electrons_with_the_hole": 0.39, "correction_for_the_hole's_images_already_included_eV": -0.1}}, {"line": "F 1s", "atom": "F2", "which_is": "F, bonded to Pt of the surface", "atoms_like_it_with_itself": 2, "bond_lengths_ang": {"surface Pt": [1.95]}, "height_over_the_clean_face's_outermost_heavy_atom_ang": 2.0, "binding_energy_eV": {"r²SCAN": 681.4, "RPBE": 681.5, "PBEsol": 681.57}, "shifts": [{"from": "free XeF2's F bonded to Xe", "eV": {"r²SCAN": -4.15, "RPBE": -4.24, "PBEsol": -4.06}, "initial-state_part_in_r²SCAN_eV": -0.9, "final-state_part_in_r²SCAN_eV": -3.25}], "in_r²SCAN": {"bader_charge_without_and_with_the_hole_e": [-0.57, 0.0], "species'_gain_of_bader_electrons_with_the_hole": 0.48, "correction_for_the_hole's_images_already_included_eV": -0.02}}, {"line": "Pt 4f7/2", "atom": "Pt3", "which_is": "surface Pt bonded to 9 Pt, and to F of the species", "atoms_like_it_with_itself": 2, "bond_lengths_ang": {"Pt": "2.78 to 2.82", "species F": [1.95]}, "height_over_the_clean_face's_outermost_heavy_atom_ang": 0.1, "binding_energy_eV": {"r²SCAN": 71.49, "RPBE": 71.41, "PBEsol": 71.4}, "shifts": [{"from": "the substrate's own line", "eV": {"r²SCAN": 0.43, "RPBE": 0.35, "PBEsol": 0.34}, "initial-state_part_in_r²SCAN_eV": 0.34, "final-state_part_in_r²SCAN_eV": 0.09}], "in_r²SCAN": {"bader_charge_without_and_with_the_hole_e": [0.3, 0.28], "correction_for_the_hole's_images_already_included_eV": 0.0}}, {"line": "Pt 4f7/2", "atom": "Pt4", "which_is": "surface Pt bonded to 9 Pt, and to Xe of the species", "atoms_like_it_with_itself": 1, "bond_lengths_ang": {"Pt": "2.77 to 2.84", "species Xe": [2.99]}, "height_over_the_clean_face's_outermost_heavy_atom_ang": 0.0, "binding_energy_eV": {"r²SCAN": 70.75, "RPBE": 70.72, "PBEsol": 70.73}, "shifts": [{"from": "the substrate's own line", "eV": {"r²SCAN": -0.31, "RPBE": -0.34, "PBEsol": -0.33}, "initial-state_part_in_r²SCAN_eV": -0.4, "final-state_part_in_r²SCAN_eV": 0.09}], "in_r²SCAN": {"bader_charge_without_and_with_the_hole_e": [-0.01, 0.04], "correction_for_the_hole's_images_already_included_eV": 0.0}}], "agreement_of_the_functionals": {"shifts_whose_sign_they_agree_on": 4, "shifts_whose_sign_they_disagree_on": 0, "their_mean_span": "0.12 eV, or 5% of the shifts' mean size"}, "clean_face's_top_atoms'_binding_energies_in_r²SCAN_eV": ["Pt bonded to 9 Pt, 0.0 Å deep: 70.72", "Pt bonded to 12 Pt, 2.3 Å deep: 71.01"], "structure": {"about": "In Å, with z along the outward normal. The atoms with lines are numbered, and the rest of the species and the slab's nearest atoms follow.", "cell_ang": [[11.102, 0.0, 0.0], [-5.551, 9.615, 0.0], [0.0, 0.0, 20.0]], "atoms": ["Xe1 0.00 0.00 0.00", "F2 1.25 -2.82 -0.99", "Pt3 -2.99 -0.32 -2.95", "Pt4 -0.17 -0.29 -2.97", "F -3.08 -0.33 -0.99", "Pt 1.21 -2.74 -2.95", "Pt 1.21 2.11 -3.01", "Pt -1.57 2.12 -3.02", "Pt -5.76 -0.32 -3.02", "Pt -1.58 0.47 -5.25", "Pt -0.18 -1.92 -5.24", "Pt -4.37 2.10 -3.02", "Pt 2.61 -0.30 -3.02", "Pt -4.34 0.48 -5.27", "Pt 1.19 0.48 -5.29", "Pt -1.60 -2.75 -3.03", "Pt -4.37 -2.75 -3.02", "Pt -2.97 -1.91 -5.27", "Pt -2.95 4.47 -3.02", "Pt -5.75 4.46 -3.02", "Pt -7.10 -2.72 -3.02"]}, "run_times": ["the ground state of a slab in VASP, in PBEsol and then RPBE and then r²SCAN (67 atoms): 1,795 s on 16 vCPUs (AMD EPYC).", "a core hole of a slab in VASP, in PBEsol and then RPBE and then r²SCAN, 4 runs (67 atoms): 1,352 to 2,113 s each on 16 vCPUs (AMD EPYC, Intel Xeon)."]}